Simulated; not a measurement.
{"material": "amorphous SmTaO₄ on 4H-SiC", "family": "amorphous insulators on GaN and silicon carbide", "design": {"channel": "4H-SiC", "host": "Ta", "guest": "Sm", "share": 0.5, "nitrogen": 0}, "what": "one periodic stack of amorphous SmTaO₄ and 4H-SiC(0001), with two interfaces", "formula": "Sm15Ta15C120H24O72Si120", "method": "Quenched from the melt with the learned potential PET-MAD, and partly relaxed in r²SCAN (our DFT code) with the channel's inner planes held. The barriers use this stack's line-up, HSE06 edges for the channel, and dielectric-dependent PBE0 edges for the vibrating glass. The channel is two mirrored halves, whose backs are capped with hydrogen and face each other across a gap.", "check_against_measurements": {"summary": "Barriers for holes were compared with 18 photoemission values from three groups, mostly of simple oxides on GaN. A change of insulator within one group's values was 0.63 eV off, against 1.03 eV for predicting no change, but among the metal oxides alone it was hardly better than predicting no change. Barriers for electrons failed the same check (1.6 eV off, no better than no change), and oxynitrides, the interface's own dipole and the other properties are unchecked.", "properties": {"barrier for holes": {"bar": "missed, with an error in a change of 0.63 eV, where 0.5 was allowed and predicting no change gives 1.03", "least_change_taken_as_resolved": "0.65 eV"}}, "failed": {"barrier for electrons": "an error in a change of 1.63 eV, against a bar of 0.50 and 1.60 for predicting no change"}}, "known_limit": "Against 12 measured cases on GaN and SiC, ten of this method's conduction edges were within about 0.8 eV, as often high as low. MgO's was about 3 eV too low, and that of an oxide of Al and Ti 1.5 eV too high. So a change in the barrier for electrons between insulators was no better than predicting none. Where our DFT code holds a lanthanide's 4f shell in the core, it uses pslibrary's PAW files with an added f projector. That projector was set by agreement with VASP, so a repeat in VASP isn't wholly independent.", "caveats": ["The learned potential treated Sm as Y. DFT has Sm with its 4f shell in the core, so the edges leave out any 4f levels.", "By our own rule, a cell is partly crystallised if its cations' strongest Bragg peak is over half a perfect crystal's. Glassy ones have 0.15 to 0.4 of it, and some lie between.", "The hybrid's gaps of these glasses can miss those of real films by about 2 eV either way. Silica's is 9.9 eV against a measured 8.9 (Afanas'ev and Stesmans, 2000), and MgO's barriers on GaN are 2.3 eV for holes and 0.1 for electrons, against a measured 1.2 and 2.8 (Supardan and colleagues, 2019)."], "quench_ps": 14.1, "partly_crystallised": false, "strongest_bragg_peak_of_the_cations": 0.284, "barriers_ev": {"electrons": 0.399, "holes": 2.217}, "r2scan_gap_at_one_k_point_ev": 2.657, "largest_force_left_ev_angstrom": 0.076, "structure_from_learned_potential": {"lattice_angstrom": [[9.228, 5.328, 0.0], [-9.228, 5.328, 0.0], [0.0, 0.0, 43.938]], "sites_fractional": [["Si", 0.9985, 0.5022, 0.6247], ["Si", 0.1608, 0.8359, 0.6251], ["Si", 0.9972, 0.9987, 0.6231], ["Si", 0.1709, 0.3361, 0.6251], ["Si", 0.3347, 0.6718, 0.6258], ["Si", 0.3338, 0.1701, 0.6244], ["Si", 0.5001, 0.5053, 0.6236], ["Si", 0.6707, 0.8417, 0.6228], ["Si", 0.4964, 0.0012, 0.6234], ["Si", 0.6641, 0.3321, 0.623], ["Si", 0.8324, 0.6686, 0.6225], ["Si", 0.8343, 0.1711, 0.624], ["C", 0.1661, 0.6697, 0.6113], ["C", 0.3299, 0.0019, 0.61], ["C", 0.1667, 0.168, 0.6104], ["C", 0.3327, 0.5039, 0.6102], ["C", 0.499, 0.8359, 0.6097], ["C", 0.4994, 0.3365, 0.6098], ["C", 0.6661, 0.6701, 0.6093], ["C", 0.8363, 0.0068, 0.6087], ["C", 0.6655, 0.1666, 0.6093], ["C", 0.8317, 0.4996, 0.6096], ["C", 0.9983, 0.8347, 0.6084], ["C", 0.0035, 0.3374, 0.6105], ["Si", 0.1666, 0.6671, 0.5673], ["Si", 0.3322, 0.0002, 0.5667], ["Si", 0.1667, 0.1669, 0.5668], ["Si", 0.3328, 0.5008, 0.5669], ["Si", 0.4994, 0.8335, 0.5667], ["Si", 0.4998, 0.3338, 0.5665], ["Si", 0.6663, 0.6671, 0.5664], ["Si", 0.834, 0.0014, 0.5662], ["Si", 0.6665, 0.1662, 0.5663], ["Si", 0.8331, 0.4997, 0.5664], ["Si", 0.0, 0.8337, 0.5661], ["Si", 0.0011, 0.3342, 0.5669], ["C", 0.1667, 0.5, 0.5522], ["C", 0.3333, 0.8333, 0.5522], ["C", 0.1667, 1.0, 0.5522], ["C", 0.3333, 0.3333, 0.5522], ["C", 0.5, 0.6667, 0.5522], ["C", 0.5, 0.1667, 0.5522], ["C", 0.6667, 0.5, 0.5522], ["C", 0.8333, 0.8333, 0.5522], ["C", 0.6667, 1.0, 0.5522], ["C", 0.8333, 0.3333, 0.5522], ["C", 0.0, 0.6667, 0.5522], ["C", 0.0, 0.1667, 0.5522], ["Si", 0.1667, 0.5, 0.5091], ["Si", 0.3333, 0.8333, 0.5091], ["Si", 0.1667, 1.0, 0.5091], ["Si", 0.3333, 0.3333, 0.5091], ["Si", 0.5, 0.6667, 0.5091], ["Si", 0.5, 0.1667, 0.5091], ["Si", 0.6667, 0.5, 0.5091], ["Si", 0.8333, 0.8333, 0.5091], ["Si", 0.6667, 1.0, 0.5091], ["Si", 0.8333, 0.3333, 0.5091], ["Si", 0.0, 0.6667, 0.5091], ["Si", 0.0, 0.1667, 0.5091], ["C", 0.1667, 0.6667, 0.4947], ["C", 0.3333, 0.0, 0.4947], ["C", 0.1667, 0.1667, 0.4947], ["C", 0.3333, 0.5, 0.4947], ["C", 0.5, 0.8333, 0.4947], ["C", 0.5, 0.3333, 0.4947], ["C", 0.6667, 0.6667, 0.4947], ["C", 0.8333, 0.0, 0.4947], ["C", 0.6667, 0.1667, 0.4947], ["C", 0.8333, 0.5, 0.4947], ["C", 0.0, 0.8333, 0.4947], ["C", 0.0, 0.3333, 0.4947], ["Si", 0.1667, 0.6667, 0.4518], ["Si", 0.3333, 0.0, 0.4518], ["Si", 0.1667, 0.1667, 0.4518], ["Si", 0.3333, 0.5, 0.4518], ["Si", 0.5, 0.8333, 0.4518], ["Si", 0.5, 0.3333, 0.4518], ["Si", 0.6667, 0.6667, 0.4518], ["Si", 0.8333, 0.0, 0.4518], ["Si", 0.6667, 0.1667, 0.4518], ["Si", 0.8333, 0.5, 0.4518], ["Si", 0.0, 0.8333, 0.4518], ["Si", 0.0, 0.3333, 0.4518], ["C", 1.0, 0.5, 0.4376], ["C", 0.1667, 0.8333, 0.4376], ["C", 0.0, 0.0, 0.4376], ["C", 0.1667, 0.3333, 0.4376], ["C", 0.3333, 0.6667, 0.4376], ["C", 0.3333, 0.1667, 0.4376], ["C", 0.5, 0.5, 0.4376], ["C", 0.6667, 0.8333, 0.4376], ["C", 0.5, 1.0, 0.4376], ["C", 0.6667, 0.3333, 0.4376], ["C", 0.8333, 0.6667, 0.4376], ["C", 0.8333, 0.1667, 0.4376], ["Si", 1.0, 0.5, 0.3945], ["Si", 0.1667, 0.8333, 0.3945], ["Si", 0.0, 0.0, 0.3945], ["Si", 0.1667, 0.3333, 0.3945], ["Si", 0.3333, 0.6667, 0.3945], ["Si", 0.3333, 0.1667, 0.3945], ["Si", 0.5, 0.5, 0.3945], ["Si", 0.6667, 0.8333, 0.3945], ["Si", 0.5, 1.0, 0.3945], ["Si", 0.6667, 0.3333, 0.3945], ["Si", 0.8333, 0.6667, 0.3945], ["Si", 0.8333, 0.1667, 0.3945], ["C", 0.1667, 0.6667, 0.3801], ["C", 0.3333, 0.0, 0.3801], ["C", 0.1667, 0.1667, 0.3801], ["C", 0.3333, 0.5, 0.3801], ["C", 0.5, 0.8333, 0.3801], ["C", 0.5, 0.3333, 0.3801], ["C", 0.6667, 0.6667, 0.3801], ["C", 0.8333, 0.0, 0.3801], ["C", 0.6667, 0.1667, 0.3801], ["C", 0.8333, 0.5, 0.3801], ["C", 0.0, 0.8333, 0.3801], ["C", 0.0, 0.3333, 0.3801], ["H", 0.1667, 0.6667, 0.3558], ["H", 0.3333, 0.0, 0.3558], ["H", 0.1667, 0.1667, 0.3558], ["H", 0.3333, 0.5, 0.3558], ["H", 0.5, 0.8333, 0.3558], ["H", 0.5, 0.3333, 0.3558], ["H", 0.6667, 0.6667, 0.3558], ["H", 0.8333, 0.0, 0.3558], ["H", 0.6667, 0.1667, 0.3558], ["H", 0.8333, 0.5, 0.3558], ["H", 0.0, 0.8333, 0.3558], ["H", 0.0, 0.3333, 0.3558], ["Si", 0.0019, 0.5012, 0.0014], ["Si", 0.1685, 0.8348, 0.999], ["Si", 0.9973, 0.9977, 0.9977], ["Si", 0.1683, 0.3351, 0.0007], ["Si", 0.3341, 0.6703, 0.0004], ["Si", 0.3344, 0.1695, 0.9988], ["Si", 0.4988, 0.5036, 0.9996], ["Si", 0.6659, 0.8336, 0.0003], ["Si", 0.505, 0.0048, 0.9993], ["Si", 0.6691, 0.3346, 0.9994], ["Si", 0.8345, 0.6678, 0.9984], ["Si", 0.8381, 0.1717, 0.9994], ["C", 0.1671, 0.6695, 0.0145], ["C", 0.3352, 0.0026, 0.0129], ["C", 0.1654, 0.165, 0.0128], ["C", 0.3328, 0.5018, 0.0146], ["C", 0.5019, 0.8367, 0.0143], ["C", 0.5003, 0.3351, 0.0134], ["C", 0.6686, 0.668, 0.0138], ["C", 0.8345, 0.0018, 0.0132], ["C", 0.6708, 0.1694, 0.0141], ["C", 0.8346, 0.5026, 0.0138], ["C", 0.0008, 0.8345, 0.013], ["C", 0.0026, 0.335, 0.0148], ["Si", 0.1667, 0.6674, 0.0574], ["Si", 0.3337, 0.0006, 0.0567], ["Si", 0.1662, 0.1658, 0.0568], ["Si", 0.3332, 0.5002, 0.0574], ["Si", 0.5005, 0.8341, 0.0573], ["Si", 0.4998, 0.3334, 0.0568], ["Si", 0.6672, 0.6667, 0.057], ["Si", 0.8337, 0.0003, 0.0569], ["Si", 0.6674, 0.167, 0.0571], ["Si", 0.8333, 0.5008, 0.0571], ["Si", 1.0, 0.8336, 0.0567], ["Si", 0.0003, 0.3335, 0.0576], ["C", 0.1667, 0.5, 0.0715], ["C", 0.3333, 0.8333, 0.0715], ["C", 0.1667, 1.0, 0.0715], ["C", 0.3333, 0.3333, 0.0715], ["C", 0.5, 0.6667, 0.0715], ["C", 0.5, 0.1667, 0.0715], ["C", 0.6667, 0.5, 0.0715], ["C", 0.8333, 0.8333, 0.0715], ["C", 0.6667, 1.0, 0.0715], ["C", 0.8333, 0.3333, 0.0715], ["C", 0.0, 0.6667, 0.0715], ["C", 0.0, 0.1667, 0.0715], ["Si", 0.1667, 0.5, 0.1146], ["Si", 0.3333, 0.8333, 0.1146], ["Si", 0.1667, 1.0, 0.1146], ["Si", 0.3333, 0.3333, 0.1146], ["Si", 0.5, 0.6667, 0.1146], ["Si", 0.5, 0.1667, 0.1146], ["Si", 0.6667, 0.5, 0.1146], ["Si", 0.8333, 0.8333, 0.1146], ["Si", 0.6667, 1.0, 0.1146], ["Si", 0.8333, 0.3333, 0.1146], ["Si", 0.0, 0.6667, 0.1146], ["Si", 0.0, 0.1667, 0.1146], ["C", 0.1667, 0.6667, 0.129], ["C", 0.3333, 0.0, 0.129], ["C", 0.1667, 0.1667, 0.129], ["C", 0.3333, 0.5, 0.129], ["C", 0.5, 0.8333, 0.129], ["C", 0.5, 0.3333, 0.129], ["C", 0.6667, 0.6667, 0.129], ["C", 0.8333, 0.0, 0.129], ["C", 0.6667, 0.1667, 0.129], ["C", 0.8333, 0.5, 0.129], ["C", 0.0, 0.8333, 0.129], ["C", 0.0, 0.3333, 0.129], ["Si", 0.1667, 0.6667, 0.1719], ["Si", 0.3333, 0.0, 0.1719], ["Si", 0.1667, 0.1667, 0.1719], ["Si", 0.3333, 0.5, 0.1719], ["Si", 0.5, 0.8333, 0.1719], ["Si", 0.5, 0.3333, 0.1719], ["Si", 0.6667, 0.6667, 0.1719], ["Si", 0.8333, 0.0, 0.1719], ["Si", 0.6667, 0.1667, 0.1719], ["Si", 0.8333, 0.5, 0.1719], ["Si", 0.0, 0.8333, 0.1719], ["Si", 0.0, 0.3333, 0.1719], ["C", 1.0, 0.5, 0.1861], ["C", 0.1667, 0.8333, 0.1861], ["C", 0.0, 0.0, 0.1861], ["C", 0.1667, 0.3333, 0.1861], ["C", 0.3333, 0.6667, 0.1861], ["C", 0.3333, 0.1667, 0.1861], ["C", 0.5, 0.5, 0.1861], ["C", 0.6667, 0.8333, 0.1861], ["C", 0.5, 1.0, 0.1861], ["C", 0.6667, 0.3333, 0.1861], ["C", 0.8333, 0.6667, 0.1861], ["C", 0.8333, 0.1667, 0.1861], ["Si", 1.0, 0.5, 0.2292], ["Si", 0.1667, 0.8333, 0.2292], ["Si", 0.0, 0.0, 0.2292], ["Si", 0.1667, 0.3333, 0.2292], ["Si", 0.3333, 0.6667, 0.2292], ["Si", 0.3333, 0.1667, 0.2292], ["Si", 0.5, 0.5, 0.2292], ["Si", 0.6667, 0.8333, 0.2292], ["Si", 0.5, 1.0, 0.2292], ["Si", 0.6667, 0.3333, 0.2292], ["Si", 0.8333, 0.6667, 0.2292], ["Si", 0.8333, 0.1667, 0.2292], ["C", 0.1667, 0.6667, 0.2436], ["C", 0.3333, 0.0, 0.2436], ["C", 0.1667, 0.1667, 0.2436], ["C", 0.3333, 0.5, 0.2436], ["C", 0.5, 0.8333, 0.2436], ["C", 0.5, 0.3333, 0.2436], ["C", 0.6667, 0.6667, 0.2436], ["C", 0.8333, 0.0, 0.2436], ["C", 0.6667, 0.1667, 0.2436], ["C", 0.8333, 0.5, 0.2436], ["C", 0.0, 0.8333, 0.2436], ["C", 0.0, 0.3333, 0.2436], ["H", 0.1667, 0.6667, 0.2679], ["H", 0.3333, 0.0, 0.2679], ["H", 0.1667, 0.1667, 0.2679], ["H", 0.3333, 0.5, 0.2679], ["H", 0.5, 0.8333, 0.2679], ["H", 0.5, 0.3333, 0.2679], ["H", 0.6667, 0.6667, 0.2679], ["H", 0.8333, 0.0, 0.2679], ["H", 0.6667, 0.1667, 0.2679], ["H", 0.8333, 0.5, 0.2679], ["H", 0.0, 0.8333, 0.2679], ["H", 0.0, 0.3333, 0.2679], ["Ta", 0.9395, 0.8172, 0.6917], ["O", 0.781, 0.4523, 0.7178], ["O", 0.6591, 0.3146, 0.6606], ["O", 0.1444, 0.8356, 0.6622], ["O", 0.8413, 0.6761, 0.9602], ["O", 0.4898, 0.879, 0.9075], ["O", 0.4897, 0.5077, 0.661], ["Ta", 0.7746, 0.9266, 0.7851], ["O", 0.6724, 0.3353, 0.9627], ["O", 0.4621, 0.8329, 0.7247], ["O", 0.8905, 0.7231, 0.7815], ["O", 0.359, 0.3804, 0.9122], ["Ta", 0.2844, 0.7717, 0.8167], ["O", 0.7596, 0.949, 0.8252], ["Sm", 0.5912, 0.8955, 0.8627], ["O", 0.1613, 0.5715, 0.7304], ["Sm", 0.0004, 0.1624, 0.6939], ["O", 0.2031, 0.2783, 0.722], ["O", 0.7071, 0.4723, 0.8869], ["O", 0.2769, 0.1223, 0.7794], ["Sm", 0.5766, 0.4093, 0.9305], ["O", 0.0498, 0.2184, 0.9114], ["O", 0.5251, 0.1384, 0.7699], ["Ta", 0.2109, 0.2159, 0.9287], ["O", 0.181, 0.8035, 0.8982], ["O", 0.4823, 0.8712, 0.7975], ["Ta", 0.7437, 0.6515, 0.8701], ["O", 0.8611, 0.3416, 0.9101], ["O", 0.644, 0.1716, 0.7105], ["Ta", 0.6712, 0.2833, 0.8655], ["O", 0.5138, 0.0167, 0.9623], ["Ta", 0.3608, 0.3686, 0.6941], ["O", 0.9167, 0.5024, 0.7711], ["Ta", 0.4592, 0.2672, 0.7971], ["O", 0.9159, 0.2908, 0.7164], ["O", 0.7563, 0.7371, 0.7117], ["Ta", 0.4708, 0.131, 0.6919], ["O", 0.6743, 0.4045, 0.7849], ["Sm", 0.3477, 0.974, 0.9265], ["O", 0.6513, 0.6572, 0.914], ["Ta", 0.8547, 0.5682, 0.809], ["O", 0.6991, 0.027, 0.7621], ["O", 0.4559, 0.5316, 0.7183], ["O", 0.0825, 0.6298, 0.8115], ["Sm", 0.1943, 0.2757, 0.7747], ["O", 0.0109, 0.985, 0.718], ["O", 0.4533, 0.4151, 0.7712], ["O", 0.3271, 0.1738, 0.9603], ["O", 0.3368, 0.6792, 0.9641], ["O", 0.2118, 0.0728, 0.9041], ["Sm", 0.5498, 0.7333, 0.6935], ["O", 0.675, 0.5528, 0.8294], ["O", 0.0354, 0.755, 0.718], ["Ta", 0.1069, 0.527, 0.77], ["O", 0.1625, 0.3271, 0.9627], ["O", 0.8558, 0.1881, 0.9619], ["O", 0.7792, 0.9546, 0.9065], ["O", 0.281, 0.5617, 0.7905], ["Sm", 0.416, 0.6371, 0.9253], ["Sm", 0.4761, 0.5813, 0.8146], ["Sm", 0.0217, 0.6635, 0.9296], ["O", 0.9211, 0.7222, 0.8449], ["O", 0.9771, 0.0279, 0.7781], ["O", 0.8411, 0.6762, 0.6592], ["O", 0.1657, 0.5277, 0.9153], ["O", 0.6433, 0.7271, 0.7775], ["O", 0.4791, 0.0068, 0.6607], ["Sm", 0.6859, 0.1025, 0.9252], ["O", 0.0045, 0.4947, 0.9639], ["Sm", 0.232, 0.752, 0.6989], ["Sm", 0.661, 0.5517, 0.7458], ["O", 0.8231, 0.4088, 0.8382], ["O", 0.1856, 0.3274, 0.6631], ["Ta", 0.4648, 0.9436, 0.7589], ["O", 0.5266, 0.2252, 0.836], ["O", 0.4927, 0.5107, 0.9628], ["O", 0.6713, 0.8321, 0.9625], ["O", 0.3727, 0.7121, 0.8451], ["Sm", 0.7688, 0.2731, 0.7575], ["Sm", 0.0898, 0.9098, 0.7589], ["O", 0.1699, 0.8328, 0.9612], ["O", 0.8433, 0.1899, 0.6612], ["Ta", 0.8258, 0.3556, 0.6889], ["O", 0.3487, 0.1857, 0.6625], ["O", 0.9891, 0.9873, 0.6606], ["O", 0.3427, 0.9902, 0.7191], ["O", 0.4793, 0.3016, 0.7112], ["O", 0.6849, 0.8602, 0.6589], ["O", 0.9811, 0.9844, 0.9592], ["O", 0.3466, 0.3321, 0.8203], ["O", 0.2585, 0.826, 0.7703], ["Ta", 0.0177, 0.3611, 0.9322], ["Ta", 0.8097, 0.8393, 0.9328], ["O", 0.7019, 0.1291, 0.8695], ["O", 0.9811, 0.4943, 0.6626], ["O", 0.5452, 0.199, 0.9047], ["O", 0.016, 0.3254, 0.7735], ["O", 0.2699, 0.9175, 0.8347], ["Sm", 0.1116, 0.9055, 0.8681], ["O", 0.5976, 0.694, 0.86], ["O", 0.3433, 0.683, 0.6633], ["O", 0.9133, 0.7836, 0.9007]]}, "structure_after_r2scan": {"lattice_angstrom": [[9.228, 5.328, 0.0], [-9.228, 5.328, 0.0], [0.0, 0.0, 43.938]], "sites_fractional": [["Si", 0.9979, 0.4981, 0.6246], ["Si", 0.1589, 0.8308, 0.6248], ["Si", 0.9964, 0.9929, 0.6226], ["Si", 0.1701, 0.3319, 0.6248], ["Si", 0.3356, 0.667, 0.6252], ["Si", 0.3334, 0.1667, 0.6244], ["Si", 0.4998, 0.5014, 0.6235], ["Si", 0.671, 0.8391, 0.6226], ["Si", 0.495, 0.9965, 0.6235], ["Si", 0.6636, 0.3282, 0.6232], ["Si", 0.8306, 0.6638, 0.6224], ["Si", 0.8329, 0.1667, 0.6234], ["C", 0.166, 0.6659, 0.6113], ["C", 0.3288, 0.9982, 0.6102], ["C", 0.1659, 0.1639, 0.6103], ["C", 0.3324, 0.4995, 0.6099], ["C", 0.4991, 0.833, 0.6095], ["C", 0.4994, 0.3332, 0.6099], ["C", 0.6652, 0.6669, 0.6092], ["C", 0.8364, 0.0035, 0.6084], ["C", 0.6639, 0.1627, 0.6093], ["C", 0.831, 0.4959, 0.6096], ["C", 0.9969, 0.8295, 0.6081], ["C", 0.0028, 0.3339, 0.6105], ["Si", 0.1665, 0.6664, 0.5673], ["Si", 0.332, 0.9996, 0.5668], ["Si", 0.1666, 0.1661, 0.5668], ["Si", 0.3328, 0.5, 0.5668], ["Si", 0.4996, 0.8332, 0.5666], ["Si", 0.4999, 0.3333, 0.5666], ["Si", 0.6661, 0.6666, 0.5664], ["Si", 0.8341, 0.001, 0.566], ["Si", 0.666, 0.1655, 0.5664], ["Si", 0.8329, 0.499, 0.5665], ["Si", 0.9997, 0.8327, 0.5659], ["Si", 0.0011, 0.3337, 0.5669], ["C", 0.1667, 0.5, 0.5522], ["C", 0.3333, 0.8333, 0.5522], ["C", 0.1667, 1.0, 0.5522], ["C", 0.3333, 0.3333, 0.5522], ["C", 0.5, 0.6667, 0.5522], ["C", 0.5, 0.1667, 0.5522], ["C", 0.6667, 0.5, 0.5522], ["C", 0.8333, 0.8333, 0.5522], ["C", 0.6667, 1.0, 0.5522], ["C", 0.8333, 0.3333, 0.5522], ["C", 0.0, 0.6667, 0.5522], ["C", 0.0, 0.1667, 0.5522], ["Si", 0.1667, 0.5, 0.5091], ["Si", 0.3333, 0.8333, 0.5091], ["Si", 0.1667, 1.0, 0.5091], ["Si", 0.3333, 0.3333, 0.5091], ["Si", 0.5, 0.6667, 0.5091], ["Si", 0.5, 0.1667, 0.5091], ["Si", 0.6667, 0.5, 0.5091], ["Si", 0.8333, 0.8333, 0.5091], ["Si", 0.6667, 1.0, 0.5091], ["Si", 0.8333, 0.3333, 0.5091], ["Si", 0.0, 0.6667, 0.5091], ["Si", 0.0, 0.1667, 0.5091], ["C", 0.1667, 0.6667, 0.4947], ["C", 0.3333, 0.0, 0.4947], ["C", 0.1667, 0.1667, 0.4947], ["C", 0.3333, 0.5, 0.4947], ["C", 0.5, 0.8333, 0.4947], ["C", 0.5, 0.3333, 0.4947], ["C", 0.6667, 0.6667, 0.4947], ["C", 0.8333, 0.0, 0.4947], ["C", 0.6667, 0.1667, 0.4947], ["C", 0.8333, 0.5, 0.4947], ["C", 0.0, 0.8333, 0.4947], ["C", 0.0, 0.3333, 0.4947], ["Si", 0.1667, 0.6667, 0.4518], ["Si", 0.3333, 0.0, 0.4518], ["Si", 0.1667, 0.1667, 0.4518], ["Si", 0.3333, 0.5, 0.4518], ["Si", 0.5, 0.8333, 0.4518], ["Si", 0.5, 0.3333, 0.4518], ["Si", 0.6667, 0.6667, 0.4518], ["Si", 0.8333, 0.0, 0.4518], ["Si", 0.6667, 0.1667, 0.4518], ["Si", 0.8333, 0.5, 0.4518], ["Si", 0.0, 0.8333, 0.4518], ["Si", 0.0, 0.3333, 0.4518], ["C", 1.0, 0.5, 0.4376], ["C", 0.1667, 0.8333, 0.4376], ["C", 0.0, 0.0, 0.4376], ["C", 0.1667, 0.3333, 0.4376], ["C", 0.3333, 0.6667, 0.4376], ["C", 0.3333, 0.1667, 0.4376], ["C", 0.5, 0.5, 0.4376], ["C", 0.6667, 0.8333, 0.4376], ["C", 0.5, 1.0, 0.4376], ["C", 0.6667, 0.3333, 0.4376], ["C", 0.8333, 0.6667, 0.4376], ["C", 0.8333, 0.1667, 0.4376], ["Si", 1.0, 0.5, 0.3945], ["Si", 0.1667, 0.8333, 0.3945], ["Si", 0.0, 0.0, 0.3945], ["Si", 0.1667, 0.3333, 0.3945], ["Si", 0.3333, 0.6667, 0.3945], ["Si", 0.3333, 0.1667, 0.3945], ["Si", 0.5, 0.5, 0.3945], ["Si", 0.6667, 0.8333, 0.3945], ["Si", 0.5, 1.0, 0.3945], ["Si", 0.6667, 0.3333, 0.3945], ["Si", 0.8333, 0.6667, 0.3945], ["Si", 0.8333, 0.1667, 0.3945], ["C", 0.1667, 0.6667, 0.3801], ["C", 0.3333, 0.0, 0.3801], ["C", 0.1667, 0.1667, 0.3801], ["C", 0.3333, 0.5, 0.3801], ["C", 0.5, 0.8333, 0.3801], ["C", 0.5, 0.3333, 0.3801], ["C", 0.6667, 0.6667, 0.3801], ["C", 0.8333, 0.0, 0.3801], ["C", 0.6667, 0.1667, 0.3801], ["C", 0.8333, 0.5, 0.3801], ["C", 0.0, 0.8333, 0.3801], ["C", 0.0, 0.3333, 0.3801], ["H", 0.1667, 0.6667, 0.3558], ["H", 0.3333, 0.0, 0.3558], ["H", 0.1667, 0.1667, 0.3558], ["H", 0.3333, 0.5, 0.3558], ["H", 0.5, 0.8333, 0.3558], ["H", 0.5, 0.3333, 0.3558], ["H", 0.6667, 0.6667, 0.3558], ["H", 0.8333, 0.0, 0.3558], ["H", 0.6667, 0.1667, 0.3558], ["H", 0.8333, 0.5, 0.3558], ["H", 0.0, 0.8333, 0.3558], ["H", 0.0, 0.3333, 0.3558], ["Si", 0.0006, 0.4989, 0.0019], ["Si", 0.166, 0.8316, 0.9989], ["Si", 0.9972, 0.9968, 0.9981], ["Si", 0.167, 0.3343, 0.001], ["Si", 0.3332, 0.669, 0.9998], ["Si", 0.3338, 0.1684, 0.9993], ["Si", 0.4974, 0.5025, 0.9998], ["Si", 0.6659, 0.8336, 0.0007], ["Si", 0.5039, 0.0026, 1.0], ["Si", 0.6689, 0.3334, 0.0001], ["Si", 0.834, 0.6669, 0.9993], ["Si", 0.8373, 0.1704, 0.0007], ["C", 0.1665, 0.6677, 0.0145], ["C", 0.3336, 0.0008, 0.0129], ["C", 0.165, 0.1646, 0.0131], ["C", 0.3319, 0.5011, 0.0146], ["C", 0.501, 0.8347, 0.0144], ["C", 0.4999, 0.3344, 0.0136], ["C", 0.6675, 0.6673, 0.0139], ["C", 0.8342, 0.0006, 0.0136], ["C", 0.6694, 0.1678, 0.0147], ["C", 0.8343, 0.5017, 0.0143], ["C", 0.0004, 0.8338, 0.0134], ["C", 0.002, 0.334, 0.0155], ["Si", 0.1667, 0.667, 0.0573], ["Si", 0.3332, 0.0001, 0.0567], ["Si", 0.166, 0.1656, 0.0569], ["Si", 0.3329, 0.5002, 0.0573], ["Si", 0.5003, 0.8335, 0.0572], ["Si", 0.4997, 0.3333, 0.0568], ["Si", 0.6668, 0.6666, 0.057], ["Si", 0.8336, 1.0, 0.057], ["Si", 0.6672, 0.1667, 0.0573], ["Si", 0.8334, 0.5006, 0.0572], ["Si", 0.0, 0.8334, 0.0568], ["Si", 0.0004, 0.3334, 0.0579], ["C", 0.1667, 0.5, 0.0715], ["C", 0.3333, 0.8333, 0.0715], ["C", 0.1667, 1.0, 0.0715], ["C", 0.3333, 0.3333, 0.0715], ["C", 0.5, 0.6667, 0.0715], ["C", 0.5, 0.1667, 0.0715], ["C", 0.6667, 0.5, 0.0715], ["C", 0.8333, 0.8333, 0.0715], ["C", 0.6667, 1.0, 0.0715], ["C", 0.8333, 0.3333, 0.0715], ["C", 0.0, 0.6667, 0.0715], ["C", 0.0, 0.1667, 0.0715], ["Si", 0.1667, 0.5, 0.1146], ["Si", 0.3333, 0.8333, 0.1146], ["Si", 0.1667, 1.0, 0.1146], ["Si", 0.3333, 0.3333, 0.1146], ["Si", 0.5, 0.6667, 0.1146], ["Si", 0.5, 0.1667, 0.1146], ["Si", 0.6667, 0.5, 0.1146], ["Si", 0.8333, 0.8333, 0.1146], ["Si", 0.6667, 1.0, 0.1146], ["Si", 0.8333, 0.3333, 0.1146], ["Si", 0.0, 0.6667, 0.1146], ["Si", 0.0, 0.1667, 0.1146], ["C", 0.1667, 0.6667, 0.129], ["C", 0.3333, 0.0, 0.129], ["C", 0.1667, 0.1667, 0.129], ["C", 0.3333, 0.5, 0.129], ["C", 0.5, 0.8333, 0.129], ["C", 0.5, 0.3333, 0.129], ["C", 0.6667, 0.6667, 0.129], ["C", 0.8333, 0.0, 0.129], ["C", 0.6667, 0.1667, 0.129], ["C", 0.8333, 0.5, 0.129], ["C", 0.0, 0.8333, 0.129], ["C", 0.0, 0.3333, 0.129], ["Si", 0.1667, 0.6667, 0.1719], ["Si", 0.3333, 0.0, 0.1719], ["Si", 0.1667, 0.1667, 0.1719], ["Si", 0.3333, 0.5, 0.1719], ["Si", 0.5, 0.8333, 0.1719], ["Si", 0.5, 0.3333, 0.1719], ["Si", 0.6667, 0.6667, 0.1719], ["Si", 0.8333, 0.0, 0.1719], ["Si", 0.6667, 0.1667, 0.1719], ["Si", 0.8333, 0.5, 0.1719], ["Si", 0.0, 0.8333, 0.1719], ["Si", 0.0, 0.3333, 0.1719], ["C", 1.0, 0.5, 0.1861], ["C", 0.1667, 0.8333, 0.1861], ["C", 0.0, 0.0, 0.1861], ["C", 0.1667, 0.3333, 0.1861], ["C", 0.3333, 0.6667, 0.1861], ["C", 0.3333, 0.1667, 0.1861], ["C", 0.5, 0.5, 0.1861], ["C", 0.6667, 0.8333, 0.1861], ["C", 0.5, 1.0, 0.1861], ["C", 0.6667, 0.3333, 0.1861], ["C", 0.8333, 0.6667, 0.1861], ["C", 0.8333, 0.1667, 0.1861], ["Si", 1.0, 0.5, 0.2292], ["Si", 0.1667, 0.8333, 0.2292], ["Si", 0.0, 0.0, 0.2292], ["Si", 0.1667, 0.3333, 0.2292], ["Si", 0.3333, 0.6667, 0.2292], ["Si", 0.3333, 0.1667, 0.2292], ["Si", 0.5, 0.5, 0.2292], ["Si", 0.6667, 0.8333, 0.2292], ["Si", 0.5, 1.0, 0.2292], ["Si", 0.6667, 0.3333, 0.2292], ["Si", 0.8333, 0.6667, 0.2292], ["Si", 0.8333, 0.1667, 0.2292], ["C", 0.1667, 0.6667, 0.2436], ["C", 0.3333, 0.0, 0.2436], ["C", 0.1667, 0.1667, 0.2436], ["C", 0.3333, 0.5, 0.2436], ["C", 0.5, 0.8333, 0.2436], ["C", 0.5, 0.3333, 0.2436], ["C", 0.6667, 0.6667, 0.2436], ["C", 0.8333, 0.0, 0.2436], ["C", 0.6667, 0.1667, 0.2436], ["C", 0.8333, 0.5, 0.2436], ["C", 0.0, 0.8333, 0.2436], ["C", 0.0, 0.3333, 0.2436], ["H", 0.1667, 0.6667, 0.2679], ["H", 0.3333, 0.0, 0.2679], ["H", 0.1667, 0.1667, 0.2679], ["H", 0.3333, 0.5, 0.2679], ["H", 0.5, 0.8333, 0.2679], ["H", 0.5, 0.3333, 0.2679], ["H", 0.6667, 0.6667, 0.2679], ["H", 0.8333, 0.0, 0.2679], ["H", 0.6667, 0.1667, 0.2679], ["H", 0.8333, 0.5, 0.2679], ["H", 0.0, 0.8333, 0.2679], ["H", 0.0, 0.3333, 0.2679], ["Ta", 0.9478, 0.8036, 0.6908], ["O", 0.7849, 0.4363, 0.7184], ["O", 0.6587, 0.3085, 0.6608], ["O", 0.1364, 0.8245, 0.662], ["O", 0.84, 0.6758, 0.9612], ["O", 0.4876, 0.8668, 0.9065], ["O", 0.491, 0.5011, 0.6611], ["Ta", 0.8058, 0.8723, 0.7885], ["O", 0.6744, 0.3333, 0.9636], ["O", 0.4697, 0.8319, 0.7276], ["O", 0.8871, 0.7349, 0.7846], ["O", 0.3413, 0.3634, 0.9124], ["Ta", 0.2774, 0.7431, 0.8217], ["O", 0.7846, 0.8841, 0.8292], ["Sm", 0.5906, 0.8787, 0.8601], ["O", 0.169, 0.558, 0.7313], ["Sm", 0.9982, 0.1457, 0.6936], ["O", 0.2058, 0.2629, 0.7216], ["O", 0.7118, 0.4634, 0.887], ["O", 0.2936, 0.1094, 0.7804], ["Sm", 0.5656, 0.3947, 0.9309], ["O", 0.0342, 0.2043, 0.9129], ["O", 0.5316, 0.0917, 0.7734], ["Ta", 0.1959, 0.2008, 0.9301], ["O", 0.1767, 0.7971, 0.8959], ["O", 0.491, 0.8302, 0.8085], ["Ta", 0.7408, 0.6395, 0.871], ["O", 0.8516, 0.3295, 0.9099], ["O", 0.6417, 0.1582, 0.7108], ["Ta", 0.6801, 0.2678, 0.8681], ["O", 0.513, 0.0103, 0.9631], ["Ta", 0.3605, 0.3581, 0.6929], ["O", 0.9215, 0.513, 0.771], ["Ta", 0.4611, 0.2512, 0.8005], ["O", 0.915, 0.2775, 0.7162], ["O", 0.764, 0.7268, 0.7117], ["Ta", 0.4686, 0.1213, 0.6925], ["O", 0.6736, 0.3812, 0.7865], ["Sm", 0.3435, 0.9644, 0.9263], ["O", 0.6538, 0.644, 0.9156], ["Ta", 0.8542, 0.5498, 0.8113], ["O", 0.7155, 0.9851, 0.7692], ["O", 0.4501, 0.5166, 0.7186], ["O", 0.0752, 0.6147, 0.8144], ["Sm", 0.1928, 0.2647, 0.7746], ["O", 0.0186, 0.9681, 0.7179], ["O", 0.4513, 0.398, 0.7747], ["O", 0.3259, 0.1728, 0.9607], ["O", 0.335, 0.6774, 0.9634], ["O", 0.2024, 0.0628, 0.9052], ["Sm", 0.5587, 0.7299, 0.6946], ["O", 0.6761, 0.5402, 0.8302], ["O", 0.0345, 0.7324, 0.7176], ["Ta", 0.1108, 0.5277, 0.7707], ["O", 0.1577, 0.3244, 0.963], ["O", 0.8566, 0.1854, 0.9634], ["O", 0.7779, 0.9344, 0.9053], ["O", 0.2662, 0.5319, 0.7939], ["Sm", 0.4048, 0.6233, 0.9224], ["Sm", 0.4726, 0.5637, 0.816], ["Sm", 0.0124, 0.6491, 0.9275], ["O", 0.9197, 0.6997, 0.8461], ["O", 0.0015, 0.0224, 0.7791], ["O", 0.8349, 0.6647, 0.6592], ["O", 0.1504, 0.5174, 0.9149], ["O", 0.6291, 0.7002, 0.7761], ["O", 0.4744, 0.9958, 0.661], ["Sm", 0.6867, 0.0758, 0.9261], ["O", 1.0, 0.4864, 0.9645], ["Sm", 0.241, 0.7451, 0.6984], ["Sm", 0.6536, 0.5263, 0.7442], ["O", 0.8285, 0.4001, 0.8385], ["O", 0.1864, 0.3225, 0.6629], ["Ta", 0.5035, 0.9089, 0.7675], ["O", 0.5394, 0.2061, 0.8377], ["O", 0.4886, 0.5077, 0.9631], ["O", 0.6767, 0.8381, 0.9625], ["O", 0.3447, 0.676, 0.8527], ["Sm", 0.7751, 0.2575, 0.7583], ["Sm", 0.1169, 0.902, 0.7576], ["O", 0.1618, 0.8245, 0.9613], ["O", 0.8398, 0.1827, 0.6607], ["Ta", 0.8257, 0.3427, 0.6881], ["O", 0.3483, 0.1814, 0.6627], ["O", 0.989, 0.974, 0.66], ["O", 0.3234, 0.9848, 0.7165], ["O", 0.4841, 0.2971, 0.7114], ["O", 0.6894, 0.8616, 0.6586], ["O", 0.9849, 0.9849, 0.9594], ["O", 0.352, 0.3066, 0.8249], ["O", 0.2776, 0.7893, 0.7747], ["Ta", 0.0079, 0.351, 0.9331], ["Ta", 0.8088, 0.8266, 0.9337], ["O", 0.7188, 0.1187, 0.8691], ["O", 0.9811, 0.487, 0.6626], ["O", 0.5467, 0.1837, 0.9035], ["O", 0.0116, 0.3234, 0.7741], ["O", 0.2781, 0.9045, 0.8356], ["Sm", 0.1089, 0.9085, 0.8653], ["O", 0.5779, 0.6614, 0.8638], ["O", 0.348, 0.674, 0.6625], ["O", 0.9104, 0.7766, 0.9]]}, "definitions": "The barrier for holes is the channel's valence edge less the insulator's, and that for electrons is the insulator's conduction edge less the channel's. By our own rule, the glass's valence edge passes over one filled level for every 20 anions, which in oxides usually puts it 0.2 to 0.7 eV under the highest, and with nitrogen can put it further. Its conduction edge passes over up to as many empty levels that are spread over fewer than ten atoms.", "run_times": ["r²SCAN and HSE06 on the channel's crystal in our DFT code (8 atoms): 8 s on 16 vCPUs (Intel Xeon).", "melt, quench and vibrations of the glass with PET-MAD, 6 runs (96 atoms): 1,898 to 2,671 s each on 4 vCPUs (AMD EPYC, Intel Xeon).", "r²SCAN relaxation of the glass in our DFT code, 6 runs (96 atoms): 141 to 667 s each on 16 vCPUs (AMD EPYC, Intel Xeon).", "levels of the glass in our DFT code, once with HSE06 and twice with dielectric-dependent PBE0, 6 runs (96 atoms): 195 to 432 s each on 16 vCPUs (AMD EPYC, Intel Xeon).", "melt and quench of the insulator on the channel with PET-MAD, 10 runs (270 atoms): 697 to 2,764 s each on 16 vCPUs (AMD EPYC, Intel Xeon).", "r²SCAN relaxation of the stack in our DFT code, 10 runs (366 atoms): 215 to 384 s each on 16 vCPUs (AMD EPYC, Intel Xeon)."]}